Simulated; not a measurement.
{"formula": "Cs2RbAuF6", "space_group": "Fm-3m", "property": "effective masses", "method": {"name": "r²SCAN without spin–orbit coupling or phonons, as the bare bands' conductivity masses, averaged over each edge's carriers at 300 K", "program": "The DFT code and BoltzTraP2 26.3.1"}, "notes": ["The distance to the next band is the least at one k-point, among the states within 0.1 eV of the edge.", "The masses are averaged over magnetic domains.", "Spin–orbit coupling on its heavy atoms can change the masses markedly.", "The moments are held in their order, which a real crystal may have lost at 300 K. Another order, even of nearly the same energy, can halve or double a heavy mass.", "Values are capped at 50 mₑ. A heavier mass is only rough, and the interpolation's noise can make it far too light.", "The remaining notes are on the crystal's structure and ground state.", "r²SCAN can choose the wrong magnetic order, or give one to a crystal that really has none."], "caution": "Some of these results are doubtful; see the notes after them.", "structure": {"cell": {"a": 9.48}, "sites": [["Cs", "8c", 0.25, 0.25, 0.25], ["Rb", "4a", 0, 0, 0], ["Au", "4b", 0.5, 0.5, 0.5], ["F", "24e", 0.2769, 0, 0]], "relaxed_in": "r²SCAN", "starting_structure": "a calculated one from the Materials Project"}, "values": {"electron_mass_mₑ": "over 50", "electron_density_of_states_mass_mₑ": 31, "effective_density_of_conduction_states_at_300_K_per_cm3": 4.4e+21, "distance_to_the_next_conduction_band_of_its_spin_eV": 0.0, "hole_mass_mₑ": "over 50", "hole_density_of_states_mass_mₑ": 38, "effective_density_of_valence_states_at_300_K_per_cm3": 5.9e+21, "distance_to_the_next_valence_band_of_its_spin_eV": 0.0}, "ground_state": {"method": "r²SCAN", "program": "dft", "energy_above_hull_meV_per_atom": 42, "magnetic_order": "antiferromagnetic"}, "notes_on_the_results": {"notes": ["Electrons: 180 mₑ in all directions. Their density-of-states mass, with all bands and valleys, is 31.5 mₑ. At the edge's own wavevector, the next band of its spin lies 0.03 eV higher. Among the states within 0.1 eV of the edge, that vertical distance falls to zero.", "Holes: 190 mₑ in all directions. Their density-of-states mass, with all bands and valleys, is 38.0 mₑ. At the edge's own wavevector, the next band of its spin lies 0.02 eV lower. Among the states within 0.1 eV of the edge, that vertical distance falls to zero.", "The gap of these bands, 1.66 eV, is well under HSE06's, 3.11, so their edges may be other states than the real ones, or have other shapes.", "The magnetic cell is twice as large as the crystal's primitive cell. That folds the bands, so the next band can be the same one, brought from another wavevector.", "The interpolation failed our checks on a uniform k-mesh of 108 points, so these masses are from one of 392, with any finer points near the band edges.", "The remaining notes are on the crystal's structure and ground state.", "Without a U, the gap in r²SCAN of a compound with moments on an open d shell can be several times too narrow."], "on_the_method": {"known_error": "We have no test on magnets or on bands as narrow as its electrons' and holes', whose masses depend strongly on the functional, and whose real carriers often hop as small polarons."}}, "run_times": {"this_property": ["r²SCAN single point with band energies, 9 runs (20 atoms, 108 k-points, spin-polarised): from 13 s (bands at 1 k-point) to 2.5 min (bands at 320 k-points) on 16 vCPUs (Intel Xeon), summing to 7.5 min.", "BoltzTraP2, band interpolation and Boltzmann transport, 2 runs (20 atoms, 8 bands): 3 s (16 irreducible k-points) and 4 s (48 irreducible k-points) on 4 vCPUs (Intel Xeon).", "Together these used 2.0 vCPU-hours."]}}